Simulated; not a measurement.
{"formula": "ZrSeS", "space_group": "P3m1", "property": "the gap and the moments in a hybrid functional", "method": {"name": "a hybrid functional, starting from the crystal as relaxed in r²SCAN+rVV10", "program": "dft", "settings": {"hybrid": "r2SCAN0"}, "run_in": "r²SCAN0", "as_run": ["The DFT code calculated the crystal as relaxed in r²SCAN+rVV10, with no atom moved, in r²SCAN0, which has 25% exact exchange at every range, with the rest of exchange and correlation from r²SCAN."], "in_general": "Bands and any moments are made self-consistent in the hybrid from the ground state's magnetic order, with atoms held and without spin–orbit coupling. The less a crystal screens, the more exact exchange it needs. In our tests against 125 nonmagnetic solids' measured gaps, HSE06 was mostly nearer where PBE0 gave under 5 eV, which averaged 0.5 too wide. PBE0 was nearer above. Beyond 6.5 eV both fell short. The DFT code gives the levels and the moments, and our own scripts find the band edges among them.", "caveats": ["Real crystals have S and Se mixed at random. This is an ordered model, with S on one side of each layer and Se on the other."]}, "notes": ["The DFT code calculated the crystal as relaxed in r²SCAN+rVV10, with no atom moved, in r²SCAN0, which has 25% exact exchange at every range, with the rest of exchange and correlation from r²SCAN."], "structure": {"cell": {"a": 3.731, "c": 6.029}, "sites": [["Zr", "1a", 0, 0, 0], ["Se", "1b", "1/3", "2/3", 0.2686], ["S", "1c", "2/3", "1/3", 0.7697]], "relaxed_in": "r²SCAN+rVV10", "starting_structure": "a calculated one from the Materials Project"}, "values": {"band_gap_by_r²SCAN0_in_eV": 2.19}, "notes_on_the_results": {"notes": ["Band gap (r²SCAN0): 2.19 eV, indirect, from Γ to L. The least direct gap is 2.93 eV, at Γ. r²SCAN+rVV10's own gap is 0.91 eV, and its least direct gap is 1.56 eV."]}, "run_times": {"this_calculation": ["r²SCAN0 single point (3 atoms, 243 k-points): 12 s on 16 vCPUs (AMD EPYC).", "r²SCAN0 single point with band energies (3 atoms, 243 k-points, bands at 3 k-points): 18 s on 16 vCPUs (AMD EPYC).", "Together these used 8.0 vCPU-minutes."]}}